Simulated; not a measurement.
{"formula": "La4Sn2N", "space_group": "P2_1/m", "property": "Bader charges", "method": {"name": "r²SCAN, with Bader's analysis of the density", "program": "our DFT code", "known_error": "In our tests on over 100 crystals, our DFT code's and VASP's mean charges of an element differed by 0.01 e in the median, and by about 0.3 e at most, in perchlorates, where our DFT code's match a calculation with all the electrons."}, "notes": ["Sites are numbered by element in the order of the structure's list, and are given only where an element's atoms differ by 0.05 e or more.", "A Bader charge is not an oxidation state: in a salt it's usually smaller, and in an alloy it also counts how the atoms share the space.", "Our own script averages the atoms' charges, and gives any maximum of the density on a bond between two like atoms of a non-metal or metalloid to those atoms.", "Electrons between the atoms, as in an electride, count as an atom's unless the density has a maximum there.", "The values leave out spin–orbit coupling."], "caution": "The crystal's structure or ground state is in some doubt; see the notes after the results.", "values": {"mean_charges_e": {"La": 1.41, "Sn": -1.97, "N": -1.7}, "charges_of_unlike_sites_e": {"La1": 1.55, "La2": 1.42, "La3": 1.34, "Sn1": -2.04, "Sn2": -1.9}, "mean_basin_volumes_Å3": {"La": 27.0, "Sn": 48.6, "N": 16.1}}, "structure": {"cell": {"a": 6.916, "b": 7.048, "c": 9.72, "beta": 110.83}, "sites": [["La", "2e", 0.1806, 0.25, 0.0491], ["La", "2e", 0.7244, 0.25, 0.6533], ["La", "4f", 0.2363, 0.5034, 0.7211], ["Sn", "2e", 0.2321, 0.25, 0.4104], ["Sn", "2e", 0.6591, 0.25, 0.9636], ["N", "2e", 0.0828, 0.25, 0.7907]], "relaxed_in": "r²SCAN", "starting_structure": "a calculated one from the Alexandria database"}, "ground_state": {"method": "r²SCAN", "program": "our DFT code", "energy_above_hull_meV_per_atom": 34, "magnetic_order": "ferromagnetic", "kind_of_order_is_decided_in_this_method": false}, "notes_on_the_results": {"notes": ["The remaining notes are on the crystal's structure and ground state.", "The magnetic order is undecided, since a rougher run with opposed spins, which are slight within the atomic spheres, ended near or below parallel spins and wasn't followed up. DFT often gives a metal weak moments that the real one lacks, so this one's may not be real."]}, "run_times": {"this_property": ["Our DFT code, r²SCAN single point with Bader charges (14 atoms, 192 k-points, spin-polarised): 1.9 min on 16 vCPUs (Intel Xeon)."]}}